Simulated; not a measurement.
{"formula": "Ca2InSbO6", "space_group": "P2_1/c", "property": "Bader charges", "method": {"name": "r²SCAN, with Bader's analysis of the density", "program": "our DFT code", "known_error": "In our tests on over 100 crystals, our DFT code's and VASP's mean charges of an element differed by 0.01 e in the median, and by about 0.3 e at most, in perchlorates, where our DFT code's match a calculation with all the electrons."}, "notes": ["A Bader charge is not an oxidation state: in a salt it's usually smaller, and in an alloy it also counts how the atoms share the space.", "Our own script averages the atoms' charges, and gives any maximum of the density on a bond between two like atoms of a non-metal or metalloid to those atoms.", "The values leave out spin–orbit coupling.", "The remaining notes are on the crystal's structure and ground state.", "The gap in r²SCAN is typically 20 to 30% too narrow, by our tests."], "values": {"mean_charges_e": {"Ca": 1.61, "In": 1.99, "Sb": 3.05, "O": -1.38}, "mean_basin_volumes_Å3": {"Ca": 11.6, "In": 11.3, "Sb": 8.8, "O": 13.6}}, "structure": {"cell": {"a": 5.521, "b": 5.712, "c": 9.638, "beta": 124.82}, "sites": [["Ca", "4e", 0.2336, 0.0548, 0.7485], ["In", "2a", 0, 0, 0], ["Sb", "2d", 0.5, 0, 0.5], ["O", "4e", 0.1559, 0.1899, 0.4479], ["O", "4e", 0.2557, 0.7121, 0.4407], ["O", "4e", 0.3677, 0.0422, 0.2613]], "relaxed_in": "r²SCAN", "starting_structure": "a calculated one from the Open Quantum Materials Database"}, "ground_state": {"method": "r²SCAN", "program": "our DFT code", "energy_above_hull_meV_per_atom": 0, "magnetic_order": "none"}, "run_times": {"this_property": ["Our DFT code, r²SCAN single point with Bader charges (20 atoms, 150 k-points): 13 s on 16 vCPUs (AMD EPYC)."]}}